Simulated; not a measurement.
{"formula": "Sb2S3", "space_group": "Pnma", "property": "point defect", "of": {"defect": "Mg on Sb's site", "site": ["Sb", "4c", 0.3525, 0.25, 0.9652]}, "method": {"name": "r²SCAN+rVV10 supercell at one k-point, searched from several starting structures in PBEsol, corrected for its size, and set against HSE06's band edges, with the energies of the states that are stable or nearly so from a larger supercell of 120 atoms", "program": "VASP 6.6.1, with our DFT code for the band edges and the permittivity, and pydefect 0.10.1 for the correction", "known_error": "Twenty-four acceptors' levels were 0.26 eV from measured ones on average, and mostly too deep; formation energies were 0.5 eV off for Schottky and Frenkel pairs, nearly all in halides, and a like calculation of neutral oxygen vacancies was 0.8 eV off; those tests had no larger supercell, with which 21 acceptors' error fell from 0.22 to 0.16 eV."}, "notes": ["This Mg has no valence electron left to give once the defect's charge is −1, so at +1 the further holes are on the host's atoms. Only the nearest neighbours are listed, so longer bonds may be left out. An element's sites are numbered in the order in which the structure lists them.", "The remaining notes are on the crystal's structure and ground state.", "The gap in r²SCAN+rVV10 is typically 20 to 30% too narrow, by our tests."], "caution": "Some of these results are doubtful; see the notes after them.", "structure": {"cell": {"a": 11.472, "b": 3.841, "c": 11.215}, "sites": [["Sb", "4c", 0.029, 0.25, 0.1734], ["Sb", "4c", 0.3525, 0.25, 0.9652], ["S", "4c", 0.0496, 0.25, 0.6224], ["S", "4c", 0.2048, 0.25, 0.3092], ["S", "4c", 0.376, 0.25, 0.5607]], "relaxed_in": "r²SCAN+rVV10", "starting_structure": "a measured one from the Crystallography Open Database"}, "values": {"host_band_gap_eV": 1.82, "stable_charges": [1, -1], "further_charges_may_be_stable": true, "transition_levels": [{"charges": "+1/-1", "above_valence_band_eV": 0.28, "below_conduction_band_eV": 1.54}], "formation_energy_with_fermi_level_at_valence_band_top_eV": {"+1": 0.75, "-1": 1.3}, "formation_energy_with_fermi_level_in_mid_gap_eV": 0.39, "growth_for_these_energies": {"favours_the_defect": "most", "chemical_potentials_from_elements_at_0_K_eV": {"Mg": -3.38, "Sb": -0.78}, "in_equilibrium_with": ["solid MgS₂ (structure by analogy)", "solid MgS from the Materials Project"]}}, "ground_state": {"method": "r²SCAN+rVV10", "program": "our DFT code", "energy_above_hull_meV_per_atom": 0, "magnetic_order": "none"}, "notes_on_the_results": {"notes": ["Charges from +1 to −1 were calculated, in a supercell of 60 atoms whose images lie 11.2 Å apart. There, at one mean-value k-point, away from Γ, VASP relaxed 27 defect structures with PBEsol, and then, with r²SCAN+rVV10, the best at each charge that the defect held. A relaxation stops, often at its first step in the second functional, once it is predicted to gain under 4 meV more in the first or 8 meV in the second, and that gain is counted. One that runs out of steps may have up to 50 meV left. The size correction (after Kumagai and Oba) uses a static permittivity of 11 to 124 by axis. Each of two sites of Sb had its own search through the charges. The numbers here are for the site Sb2, on which the defect costs least in PBEsol at a charge of −1.", "Aligned by the mean electrostatic potential, HSE06's valence-band top lies 0.21 eV below r²SCAN+rVV10's, and its conduction-band bottom 0.17 eV above r²SCAN+rVV10's, whose gap is 1.45 eV with the supercell's settings. These values leave out spin–orbit coupling, which narrows the ground state's gap by 0.05 eV. Unless it is said below, a deep level stays put while those edges move, so its depth changes by that edge's shift.", "With r²SCAN+rVV10, VASP also relaxed the states that are stable or nearly so in a larger supercell, of 120 atoms whose images lie 16.0 Å apart, and corrected them likewise. That changed their energies by +0.04 eV at +1 and +0.02 eV at −1. The results include those changes, while the structures and any other state's energy are the first cell's. Counting from the valence-band top, the first cell alone gave (+1/−1) unsettled at 0.29 eV.", "The level (+1/−1) is where those two charges cross, but the charge 0 may be stable between them, since the search for a trapped hole found only one that has at most a quarter of its orbital on any one atom, and whose depth this method can't give. The charge of +1 may not be stable at all, since the state at a charge of 0 may lie lower.", "At a charge of −1, it has 5 S at 2.45 to 2.61 Å, where Sb had 5 S at 2.47 to 2.84 Å, and lies 0.3 Å off the site. At a charge of +1, it has 5 S at 2.47 to 2.74 Å, where Sb had 5 S at 2.47 to 2.84 Å (of which 1 S is now 3.23 Å away), and lies 0.8 Å off the site, and one S atom has moved 1.1 Å towards the defect's site, and two S have formed a bond of 2.09 Å.", "The levels on the other site are only for information, and are from r²SCAN+rVV10's energies in the first supercell, counted from HSE06's valence-band top. On Sb1 it costs 0.16 eV more in mid-gap, and has (+1/−1) at 0.44 eV.", "These further numbers aren't settled. A state at a charge of 0 isn't counted, since a carrier might trap itself more deeply. If it is counted, then by r²SCAN+rVV10's own states, at +1, 0 and −1, (0/−1) lies 1.04 eV inside the valence band. At a charge of 0 the search for a trapped hole found one that is bound by 0.10 eV, but only 21% of it lies on its leading atom. The distortion that traps the hole costs 0.40 eV, so that its light would peak at 1.33 eV.", "With the Fermi level less than 0.52 eV below the conduction-band bottom its energy is below zero, so it would form until it had pushed the Fermi level back.", "The remaining notes are on the crystal's structure and ground state.", "Only estimates put some other structures of this formula higher, so one may still be lower. They rest partly on a stored DFT result in ABINIT's r²SCAN, shifted by a fit to the scale of our DFT code's r²SCAN+rVV10, and partly on a structure that a learned potential relaxed, and DFT didn't."]}, "run_times": {"this_property": ["Our DFT code, r²SCAN single point, 2 runs (20 atoms): 10 s (20 k-points) and 14 s (90 k-points) on 4 vCPUs.", "Our DFT code, r²SCAN single point with band energies, 6 runs (20 atoms): from 13 s (48 k-points, bands at 4 k-points) to 35 s (20 k-points, bands at 16 k-points) on 4 vCPUs, summing to 2.1 min.", "Our DFT code, HSE06 single point with band energies (20 atoms, 32 k-points, bands at 2 k-points): 1.9 min on 32 vCPUs (AMD EPYC).", "Our DFT code, r²SCAN DFPT Γ-point phonons, permittivity and Born charges with their ground state (20 atoms, 32 k-points, further k-points of its own for the field's response): 2.3 min on 16 vCPUs (AMD EPYC).", "Our DFT code, r²SCAN DFPT Γ-point phonons with their ground state (20 atoms, 126 k-points): 2.0 min on 16 vCPUs (AMD EPYC).", "pydefect, finite-size charge corrections, 33 runs: 2 to 5 s each on 4 vCPUs, summing to 92 s.", "Its runs, timed or not, include those on the perfect crystal, and any on an element, but not those behind its hull of competing phases."]}}